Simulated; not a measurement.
{"formula": "ZrMo2", "space_group": "Fd-3m", "property": "orbital make-up of the electronic states", "method": {"name": "r²SCAN, with Löwdin's projections of the states", "program": "our DFT code", "known_error": "In our tests on 61 crystals, our DFT code and VASP agreed within 0.05 eV on a centre and 1 point on a share nine times in ten, but another choice of orbitals often changes a share by 10 to 60% of itself, and typically moves a centre by 0.1 eV, or by 0.3 for an early metal's d and 0.7 for a metal's p."}, "notes": ["Our DFT code projects the states on free atoms' orbitals, made orthogonal by Löwdin's method, and our own script averages over energy, so counts and shares are approximate.", "A shell's centre is the mean energy of the middle 80% of its filled states, over all its element's atoms, and its marks are the means around their 10% and 90% points. Its count includes its share of the bonds, so a formally empty shell has one too.", "Energies are from the Fermi level, and states are counted down to −17 eV. A shell may have gaps between its marks, so its centre is a mean and needn't be a level. Weight in a distant band can pull a mark far out, and the centre too.", "Densities of states are of both spins, and are converged to about 5%, except beside narrow peaks and in dips. Those at the Fermi level are averaged over about 0.1 eV, so beside a steep edge they take in its tail.", "The rest of the states lies in shells that aren't named, such as most elements' outer s, or in no orbital, as between the atoms. Most metals' empty p shells aren't projected on, so their neighbours' counts and shares take in part of that weight."], "caution": "The crystal's structure or ground state is in some doubt; see the notes after the results.", "structure": {"origin_choice": 2, "cell": {"a": 7.597}, "sites": [["Zr", "8a", 0.125, 0.125, 0.125], ["Mo", "16d", 0.5, 0.5, 0.5]], "relaxed_in": "r²SCAN", "starting_structure": "a measured one from the Crystallography Open Database"}, "values": {"filled_shells": {"Zr 4d": {"electrons_per_atom": 2.9, "centre_eV": -1.68, "lower_mark_eV": -3.6, "upper_mark_eV": -0.5}, "Mo 4d": {"electrons_per_atom": 5.2, "centre_eV": -2.25, "lower_mark_eV": -3.9, "upper_mark_eV": -0.8}}, "states_at_the_fermi_level_per_eV_per_atom": 0.5, "mean_states_per_eV_per_atom_in_ranges_from_the_fermi_level": {"−1.5 to 0 eV": 1.18, "−0.3 to 0 eV": 0.53, "0 to 0.3 eV": 0.5, "0 to 1.5 eV": 0.89}, "shares_at_the_fermi_level_percent": {"Mo 4d": 55, "Zr 4d": 30, "the rest": 16}, "states_at_the_fermi_level_per_eV_per_atom_of_its_element": {"Zr 4d": 0.44, "Mo 4d": 0.41}}, "ground_state": {"method": "r²SCAN", "program": "our DFT code", "energy_above_hull_meV_per_atom": 0, "magnetic_order": "none"}, "notes_on_the_results": {"notes": ["Within 1.5 eV of the Fermi level the density of states, per eV and atom and averaged over about 0.1 eV, is highest (1.74) at −0.85 eV. It stays above half of that from −2.63 to −0.48 eV. Within 1.5 eV of the Fermi level it is lowest (0.50) at the Fermi level.", "The remaining notes are on the crystal's structure and ground state.", "Learned potentials relaxed some other structures of this formula and put them higher, and DFT didn't calculate them, so one may still be lower."]}, "run_times": {"this_property": ["Our DFT code, r²SCAN single point with density of states (6 atoms, 8×8×8 k-mesh, 15×15×15 k-mesh for the density of states): 8 s on 4 vCPUs (AMD EPYC)."]}}